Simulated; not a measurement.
{"formula": "Pt6B", "space_group": "C2/c", "property": "surface energy and work function", "of": {"face": "(0 1 0)", "termination": "half a plane of Pt, with 2 Pt at 1.36 Å beneath it as cut"}, "method": {"name": "r²SCAN on a slab", "program": "dft", "known_error": "In our r²SCAN tests, work functions were 0.2 eV too low on average and up to 0.7 (37 faces of 16 crystals), and five elements' mean surface energies within 21% of measurement; compounds' are untested."}, "notes": ["The surface stress is rough: in our test on one face of a metal, it went from 0.8 to 1.9 N/m with the mesh and the thickness.", "The cut leaves half of one plane on each side, and a face that ends in a whole plane can have very different values.", "The cut breaks 55.4 Pt–Pt (2.81 to 2.98 Å) and 4.3 Pt–B (2.10 Å) bonds per nm², for the two new faces together.", "The slab is bare and stoichiometric. A learned potential (PET-OMat) chose its cut and starting positions, from which r²SCAN relaxed it. A reconstruction may have been missed, and no other thickness was tried.", "The values leave out spin–orbit coupling."], "caution": "The crystal's structure or ground state is in some doubt; see the notes after the results.", "values": {"surface_energy_J_per_m2": 1.77, "work_function_eV": 5.37, "tensile_surface_stress_averaged_over_directions_N_per_m": 2.0, "outer_atoms_move_out_from_slab_middle_A": {"Pt": -0.44}}, "structure": {"cell": {"a": 5.006, "b": 8.58, "c": 9.505, "beta": 99.73}, "sites": [["Pt", "8f", 0.1144, 0.0809, 0.1223], ["Pt", "8f", 0.1307, 0.4086, 0.1206], ["Pt", "8f", 0.1304, 0.2468, 0.6217], ["B", "4e", 0, 0.5795, 0.25]], "relaxed_in": "r²SCAN", "starting_structure": "a calculated one, made by putting other elements into a structure from the Materials Project or the Crystallography Open Database and relaxing it with the learned potential PET-OMat", "slab": {"atoms": 42, "thickness_A": 12.9, "surface_cell": {"a": 5.01, "b": 9.51, "gamma": 99.7}}}, "ground_state": {"method": "r²SCAN", "program": "dft", "energy_above_hull_meV_per_atom": 40, "magnetic_order": "none"}, "notes_on_the_results": {"notes": ["Another cut of this face gives 1.87 J/m², as the mean of its two sides.", "The remaining notes are on the crystal's structure and ground state.", "Another structure of this formula, one from our own calculations in space group Cc, lies 31 meV per atom below the crystal."]}, "run_times": {"this_property": ["The learned potential PET-OMat, first guess at the structure, which DFT may not use (14 atoms): 7 s on 4 vCPUs (AMD EPYC).", "The learned potential PET-OMat, screening and relaxations of candidate slabs, 3 runs (at most 112 atoms): from 61 s (1 face) to 4.8 min (16 faces) on 16 vCPUs, summing to 7.5 min.", "r²SCAN relaxation in a fixed cell, 4 runs (cell with vacuum): from 91 s (28 atoms, 64 k-points, 8 steps) to 1.9 min (42 atoms, 32 k-points, 5 steps) on 16 vCPUs, summing to 7.0 min.", "r²SCAN single point, 2 runs: 3 s (14 atoms, 847 k-points) and 4 s (28 atoms, 121 k-points, cell with vacuum) on one H100 GPU.", "r²SCAN single point, 5 runs: from 42 s (14 atoms, 1,056 k-points) to 91 s (42 atoms, 66 k-points, cell with vacuum) on 16 vCPUs (AMD EPYC), summing to 5.2 min.", "Together these used 5.2 vCPU-hours and 7 s of an H100.", "These runs were for 4 cuts of its faces together."]}}